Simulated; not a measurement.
{"formula": "Sb2C4O5F12", "space_group": "C2/c", "property": "electric field gradients and quadrupole couplings", "method": {"name": "r²SCAN+rVV10", "program": "dft", "known_error": "In our tests on 74 crystals, 83 quadrupole couplings of various elements lay typically 10% from the measured ones, and within 25% four times in five, though small ones can be far off."}, "notes": ["The gradients are for atoms at rest. Vzz is the tensor's principal value of largest size. A coupling is the size of eQVzz/h, for the isotope's tabulated quadrupole moment Q (Stone, IAEA, INDC(NDS)-0833, 2021). A site's number counts its element's sites in the structure's order.", "Spin–orbit coupling is left out, which can move the gradients at and beside Sb. In our tests it moved some heavy elements' by next to nothing, and Bi's in Bi₂Se₃ by over half.", "The remaining notes are on the crystal's structure and ground state.", "In a crystal of molecules, the gap in r²SCAN+rVV10 was typically 35 to 45% narrower than by G₀W₀ in our tests."], "caution": "Some of these results are doubtful; see the notes after them.", "structure": {"cell": {"a": 12.261, "b": 13.431, "c": 9.004, "beta": 123.08}, "sites": [["Sb", "8f", 0.0293, 0.1872, 0.4602], ["C", "8f", 0.1755, 0.0614, 0.3371], ["C", "8f", 0.2031, 0.4926, 0.0797], ["O", "4e", 0, 0.2492, 0.25], ["O", "8f", 0.1354, 0.0983, 0.1879], ["O", "8f", 0.1322, 0.0731, 0.4343], ["F", "8f", 0.0539, 0.1065, 0.646], ["F", "8f", 0.0684, 0.2786, 0.0054], ["F", "8f", 0.1007, 0.454, 0.4572], ["F", "8f", 0.189, 0.2518, 0.6082], ["F", "8f", 0.1805, 0.461, 0.1995], ["F", "8f", 0.2199, 0.4163, 0.0015]], "relaxed_in": "r²SCAN+rVV10", "starting_structure": "a measured one from the Crystallography Open Database"}, "values": {"sites": {"Sb": {"Vzz_1e21_V_per_m2": -12.2, "asymmetry": 0.34, "Vzz_axis": "towards a neighbouring O", "isotope": "121Sb", "quadrupole_coupling_size_MHz": 160, "highest_NQR_line_MHz": 47.1}, "C1": {"Vzz_1e21_V_per_m2": 4.0, "asymmetry": 0.61}, "C2": {"Vzz_1e21_V_per_m2": -2.89, "asymmetry": 0.07}, "O1": {"Vzz_1e21_V_per_m2": 13.9, "asymmetry": 0.59, "isotope": "17O", "quadrupole_coupling_size_MHz": 8.58, "highest_NQR_line_MHz": 2.43}, "O2": {"Vzz_1e21_V_per_m2": 11.2, "asymmetry": 0.71, "isotope": "17O", "quadrupole_coupling_size_MHz": 6.91, "highest_NQR_line_MHz": 1.92}, "O3": {"Vzz_1e21_V_per_m2": 12.1, "asymmetry": 0.88, "isotope": "17O", "quadrupole_coupling_size_MHz": 7.51, "highest_NQR_line_MHz": 2.02}, "F1": {"Vzz_1e21_V_per_m2": 17.3, "asymmetry": 0.02}, "F2": {"Vzz_1e21_V_per_m2": 16.8, "asymmetry": 0.05}, "F3": {"Vzz_1e21_V_per_m2": 27.7, "asymmetry": 0.03}, "F4": {"Vzz_1e21_V_per_m2": 16.3, "asymmetry": 0.04}, "F5": {"Vzz_1e21_V_per_m2": 27.9, "asymmetry": 0.03}, "F6": {"Vzz_1e21_V_per_m2": 28.2, "asymmetry": 0.03}}}, "ground_state": {"method": "r²SCAN+rVV10", "program": "dft", "energy_above_hull_meV_per_atom": 175, "magnetic_order": "none"}, "notes_on_the_results": {"notes": ["By Löwdin's projections, Sb's p orbital along the axis of Vzz holds 0.52 electrons, and the two across it 0.51 each on average. These counts move charge from anions to cations, so they compare only between sites with like neighbours, and to about 0.03 electron. In our tests an imbalance of under 0.2 electron followed the gradient poorly.", "Where the asymmetry is near 1, Vzz's sign and axis say little.", "The remaining notes are on the crystal's structure and ground state.", "Its volume ends 9% smaller than in the measured structure from which it began. The calculation leaves out thermal and zero-point expansion."]}, "run_times": {"this_property": ["r²SCAN+rVV10 single point with electric field gradients (46 atoms, 60 k-points): 35 s on 16 vCPUs (Intel Xeon).", "r²SCAN+rVV10 single point (46 atoms, 60 k-points): 45 s on 16 vCPUs (Intel Xeon).", "Together these used 21 vCPU-minutes."]}}